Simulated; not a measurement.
{"formula": "LuRu3O9", "space_group": "P2_1/m", "property": "electronic permittivity and Born charges", "method": {"name": "HSE06 perturbation theory, with the ions held, on the structure from r²SCAN, in its magnetic order", "program": "dft", "known_error": "In our tests of HSE06 on 15 magnetic insulators, beside four in which it gave no value or didn't finish, the electronic permittivity was typically 6% from the measured one, and no crystal's mean error was much over 10%, except in two compounds of Eu, whose values were 20 and 51% too high, but no tested crystal had a moment on a 4d or 5d metal."}, "notes": ["The remaining notes are on the crystal's structure and ground state.", "r²SCAN can choose the wrong magnetic order, or give one to a crystal that really has none."], "caution": "Some of these results are doubtful; see the notes after them.", "structure": {"cell": {"a": 5.101, "b": 7.23, "c": 7.981, "beta": 94.18}, "sites": [["Lu", "2e", 0.0343, 0.25, 0.4319], ["Ru", "2a", 0, 0, 0], ["Ru", "4f", 0.4633, 0.0045, 0.6939], ["O", "2e", 0.11, 0.25, 0.9848], ["O", "2e", 0.3237, 0.25, 0.6601], ["O", "2e", 0.4065, 0.25, 0.305], ["O", "4f", 0.1467, 0.5676, 0.7864], ["O", "4f", 0.2552, 0.5437, 0.4694], ["O", "4f", 0.3222, 0.5603, 0.1203]], "relaxed_in": "r²SCAN", "starting_structure": "a guess, made by putting other elements into another crystal's structure, and relaxing or resizing it with learned potentials"}, "values": {"electronic_permittivity": null, "refractive_index": null, "principal_refractive_indices": null, "birefringence": null, "reflectance_below_the_gap": null, "electronic_polarisability_Å3_per_formula_unit": null, "electronic_permittivity_tensor": null, "born_charges_e": null}, "ground_state": {"method": "r²SCAN", "program": "dft", "energy_above_hull_meV_per_atom": 0, "magnetic_order": "antiferromagnetic"}, "notes_on_the_results": {"notes": ["The numbers that follow are only as calculated, and are too unsure to count as results. The response to a field didn't converge with the k-points of our usual mesh, and a run on a finer one gave no result.", "Electronic permittivity ε∞, with the ions held: 17.04 along b, and from 8.54 to 12.25 in the plane of a and c, with a mean of 12.61. Well below the gap and above the vibrations, the mean gives a refractive index of 3.551, and the birefringence is 1.205.", "Born charges in e, as means over directions, with their range over an element's sites: Lu +4.36, Ru +7.08 to +13.61, O −6.60 to −2.95.", "Where the gap without exact exchange is narrow or closed, as it is here, HSE06's electronic permittivity can be far off.", "The structure's stability wasn't tested in HSE06. In r²SCAN a vibration at Γ is imaginary, at 107i cm⁻¹.", "The remaining notes are on the crystal's structure and ground state.", "Without a U, the gap in r²SCAN of a compound with moments on an open d shell can be several times too narrow.", "The ground state leaves out spin–orbit coupling, which is strong on Ru, and can change or remove the moments, and with them the order and any gap."]}, "run_times": {"this_property": ["HSE06 single point (52 atoms, 12 k-points, spin-polarised): 87 s on 16 vCPUs (AMD EPYC).", "HSE06 DFPT permittivity and Born charges with their ground state (52 atoms, 12 k-points, spin-polarised): 2.7 h on 32 vCPUs (AMD EPYC).", "PBEsol+U single point (52 atoms, 20 k-points, spin-polarised): 16 s on 16 vCPUs (AMD EPYC).", "PBEsol+U single point (52 atoms, 72 k-points, spin-polarised): 27 s on 16 vCPUs (AMD EPYC).", "PBEsol+U single point with band energies, 3 runs (52 atoms, 72 k-points, spin-polarised): from 58 s (bands at 34 k-points) to 90 s (bands at 93 k-points) on 16 vCPUs (AMD EPYC), summing to 3.5 min.", "HSE06 DFPT permittivity and Born charges with their ground state, unfinished (52 atoms, 70 k-points, spin-polarised): 20 h on 32 vCPUs (Intel Xeon).", "Together these used 728 vCPU-hours."]}}